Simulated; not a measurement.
{"formula": "Zr3AuO", "space_group": "Cmcm", "property": "Mössbauer parameters", "of": {"nucleus": "197Au"}, "method": {"name": "r²SCAN", "program": "dft", "known_error": "Those of linear gold(I) were 11 to 38% too small, and those of square-planar gold(III) up to 1.9 mm/s off, most of all where the measured one is near zero."}, "notes": ["Spin–orbit coupling is left out, which can move the gradients at and beside Au. In our tests it moved some heavy elements' by next to nothing, and Bi's in Bi₂Se₃ by over half.", "The line was fitted to shifts from −1.47 to +2.45 mm/s, so one outside that range may be further off."], "structure": {"cell": {"a": 3.422, "b": 11.325, "c": 9.029}, "sites": [["Zr", "4c", 0, 0.0491, 0.25], ["Zr", "8f", 0, 0.3729, 0.0469], ["Au", "4c", 0, 0.754, 0.25], ["O", "4a", 0, 0, 0]], "relaxed_in": "r²SCAN", "starting_structure": "a calculated one, made by putting other elements into a structure from the Materials Project or the Crystallography Open Database and relaxing it with the learned potential PET-OMat"}, "values": {"sites": {"Au": {"isomer_shift_mm_per_s": null, "quadrupole_splitting_mm_per_s": 3.73, "Vzz_1e21_V_per_m2": 34.5, "asymmetry": 0.35, "Vzz_axis": "along a"}}}, "ground_state": {"method": "r²SCAN", "program": "dft", "energy_above_hull_meV_per_atom": 0, "magnetic_order": "none"}, "notes_on_the_results": {"notes": ["The parameters are for atoms at rest. Velocities are for the γ ray of 77.3 keV. The splitting has the sign of eQVzz, for the ground level's tabulated quadrupole moment Q of +547 mb (Stone, IAEA, INDC(NDS)-0833, 2021).", "At Au the isomer shift comes out as +6.28 mm/s.", "By Löwdin's projections in the DFT code, Au's d orbitals hold 9.46 electrons, and dxy + dx²−y² − (dxz + dyz)/2 − dz² is −0.05, with z along the axis of Vzz. These counts move charge from anions to cations, so they compare only between sites with like neighbours, and to about 0.03 electron. A positive imbalance makes Vzz more positive, but uneven p orbitals, which aren't counted, often outweigh it.", "The isomer shift is against a source in Pt, from the density at the nucleus by a straight line that is fitted to the measured shifts of 12 sites. It misses those by nearly a fifth of their range, so the shift isn't given as a value."]}, "run_times": {"this_property": ["r²SCAN single point with electric field gradients (10 atoms, 2,304 k-points): 4.2 min on 4 vCPUs (Intel Xeon).", "r²SCAN single point with electric field gradients on a coarser k-mesh as a check (10 atoms, 1,176 k-points): 55 s on 4 vCPUs (Intel Xeon).", "r²SCAN single point (10 atoms, 576 k-points): 39 s on 4 vCPUs (AMD EPYC).", "Together these used 23 vCPU-minutes."]}}